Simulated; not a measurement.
{"formula": "HfMnSi", "space_group": "P4/nmm", "property": "magnetic ground state among collinear orders", "method": {"name": "r²SCAN", "program": "dft", "known_error": "On metals of V to Ni other than oxides and halides in our tests, it told rightly whether a magnet has a net moment or is an antiferromagnet in 82 of 96, made strong magnets' net moments 14% too large on average, and gave moments to 13 of 22 that have no magnetic order. Its competing phases and elements may have used any of our builds. Put on one zero, their energies agreed within 0.13 meV per atom in nine of ten, but about one magnetic run in fifty ended in another state."}, "notes": ["The moments are spins alone, and a site's is that within a sphere whose radius is about 0.4 of its atom's shortest bond.", "The values with spin–orbit coupling rest on a further run, with no atom moved and the spins started along c. All the others leave it out.", "Plain r²SCAN's moments in the antiferromagnetic metals that we tested were about right where the measured ones are large, but 1 to 2 μB too high where those are about 2 μB or less. Plain r²SCAN also gives moments, small or large, to many metals that have no magnetic order."], "caution": "Some of these results are doubtful; see the notes after them.", "values": {"magnetic_order": "antiferromagnetic", "kind_of_order_is_decided_in_this_method": true, "net_moment_μB_per_formula_unit": 0.0, "site_moments_μB": {"Hf": [0.04, -0.04], "Mn": [2.47, -2.47], "Si": [0.06, -0.06]}, "with_spin_orbit": {"sizes_of_spin_moments_μB": {"Mn": 2.46}}, "without_it_on_the_same_k_points": {"sizes_of_spin_moments_μB": {"Mn": 2.46}}, "list_of_orders": [{"order": "the ground state's order (spins opposed in none of the Mn–Mn pairs at 2.62 Å and all at 6.76 Å)", "energy_meV_per_magnetic_atom": -13.7}, {"order": "spins opposed in none of the Mn–Mn pairs at 2.62 Å and half at 6.76 Å", "energy_meV_per_magnetic_atom": -9.9}, {"order": "parallel spins", "energy_meV_per_magnetic_atom": 0}, {"order": "spins opposed in all of the Mn–Mn pairs at 2.62 Å and all at 6.76 Å", "energy_meV_per_magnetic_atom": 45}]}, "structure": {"origin_choice": 2, "cell": {"a": 3.701, "c": 6.762}, "sites": [["Hf", "2c", 0.25, 0.25, 0.3468], ["Mn", "2a", 0.75, 0.25, 0], ["Si", "2c", 0.25, 0.25, 0.7605]], "relaxed_in": "r²SCAN", "starting_structure": "a calculated one from the Alexandria database"}, "ground_state": {"method": "r²SCAN", "program": "dft", "energy_above_hull_meV_per_atom": 40}, "notes_on_the_results": {"notes": ["By their coarse meshes of k-points, the list's energies can be several meV off.", "The crystal lies 40 meV per atom above another structure of this formula, one from the Materials Project in space group Pnma.", "Spins are parallel out to 5.85 Å, and opposed in all of the Mn–Mn pairs at 6.76 Å and in all at 7.25 Å. The spins form alternating (001) layers, 6.8 Å apart.", "This is the lowest state found from 16 collinear starts. The list's distances and energies, per Mn, are from rougher runs with fewer k-points, on the structure relaxed from parallel spins. With the full k-points, and relaxed only where that promised a gain, this state lies 11.8 meV per Mn below parallel spins. Relaxing this order promised next to no gain, so its structure is the one to which the parallel start relaxed. The list leaves out further states, from +66 up."]}}